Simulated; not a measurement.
{"material": "amorphous SiO₂/largely crystalline HfO₂ with an oxide layer of 50% Dy and 50% Ra, at 3.6×10¹⁴ cations/cm²", "family": "thinner and thicker dipole layers between amorphous silica and largely crystalline hafnia", "design": {"dopant": "Ra", "codopant": "Dy", "share": 50, "cations": 4}, "added_cations_1e14_per_cm2": {"Dy": 1.81, "Ra": 1.81}, "method": "Learned potentials made this structure. NEP89 quenched the two films, and PET-MAD relaxed them, and then, with every mass set to 25 u, melted the middle of the stack at 5000 K, held it at 3200 K for 4.5 ps, cooled it to 1400 K in 9 ps and then to 100 K, and relaxed it. r²SCAN in our DFT code at 500 eV (PAW, Γ point, dipole correction) then relaxed it for up to 12 steps, towards 0.12 eV/Å. Atoms tagged 0 stayed where the potentials put them, and those tagged 2 moved as one body. The undoped stacks' and crystalline oxides' values were calculated beforehand in our DFT code, with the same PAW files. A threshold shift is the vacuum step of a blank, which is the same stack with a layer of HfO₂, less this stack's. The learned potential is poor for open 4f shells, so it melted Y in place of Dy, and only the DFT relaxation tells the two apart. There Dy is trivalent, with its 4f electrons held in the core, so their levels are left out of the gap. The blank's layer has as many cations as this one. What HSE06 adds to the blank is taken from a blank with eight. No cell was tested for whether bonds still join the silica to the hafnia.", "check_against_measurements": "At this dose the method failed its check. With La, Al and Y, mean shifts from the blank were 0.165 V off, where predicting no shift gives 0.166, though the three came out in the measured order. From the stack with no layer, which wasn't the check's zero, they were 0.05 V off. The measured values were interpolated or scaled from other doses, and the other elements and quantities are unchecked at this one. Measured with Dy alone, in other stacks: about −0.25 V from a 1 nm cap, of which an unknown share reached the interface (Van Elshocht et al., Journal of Vacuum Science and Technology B 27, 209, 2009). No measured shift was compared for Ra.", "limits": "There is no silicon channel, gate metal or fixed charge, and the layer was put at the interface by hand. The potentials have no explicit long-range electrostatics. PET-MAD's energies favour large dipoles more than r²SCAN's do, so it probably exaggerates differences between layers. The slab's free faces can set its gap. The melt's height is fixed by an assumed volume for each oxide, which the added thickness mostly repeats.", "note": "This is one small glass. Its step scatters from glass to glass by 0.6 to 1.2 V, depending on the layer, so only the mean of many is a prediction. A state's shares are as our DFT code divides it among the atoms, and another division would give other shares.", "caution": "Some of these results are doubtful; see the notes after them.", "zero_of_the_shifts": "The blank only adds HfO₂ to HfO₂, which should shift nothing, yet its vacuum step lies 0.21 ± 0.05 V from that of the stack with no layer, for an unknown cause. So the zero of these shifts is unsure by about that much, and those from the blank were mostly more negative than the measured ones.", "threshold_shift_of_all_cells_V": {"mean": -0.518, "standard_error": 0.079, "cells": 128, "mean_from_the_stack_with_no_layer": -0.305}, "r2SCAN": {"vacuum_step_hafnia_less_silica_eV": 0.353, "slab_gap_eV": 3.882, "highest_filled_state_shares": {"O": 0.95, "Si": 0.0, "Hf": 0.03, "Dy": 0.01, "Ra": 0.0}, "lowest_empty_state_shares": {"O": 0.71, "Si": 0.25, "Hf": 0.01, "Dy": 0.01, "Ra": 0.02}, "threshold_shift_V": -2.236, "largest_force_left_eV_per_angstrom": 0.055, "dopants": {"Dy": {"effective_coordination_number": 4.45, "oxygen_bond_angstrom": 2.189, "share_of_its_oxygens_on_Si": 0.25, "share_of_its_oxygens_on_Hf": 0.75}, "Ra": {"effective_coordination_number": 5.59, "oxygen_bond_angstrom": 2.766, "share_of_its_oxygens_on_Si": 0.27, "share_of_its_oxygens_on_Hf": 0.82}}, "Si_O_Si_bridges": 46, "oxygens_on_one_Si": 4, "O_O_bonds": 0}, "structure_from_the_learned_potentials": {"cell_angstrom": [10.5, 10.5, 28.0], "elements": "O O Si O O O O Si O O O Si O O O Si O Si Si O O O O O O O Si O Si Si O O O Si O O Si O Si O Si O O O O Si O O Si O Si O O O O Si O O Si O O Si Si O O Si Si O Si Si O O O Hf O Hf O Hf Hf Hf Hf Hf O O O O O Hf O O O O O O O Hf O Hf O Hf O Hf O O Hf O Hf O Hf O O O Hf O O O O Hf O O O O O Hf O Hf Hf O O O Hf O Hf O O O O Hf O Hf O O O O O Dy O Ra Dy O Ra O O", "tags": "011101100111100111110100110110010101000001100110000011000111101100001101111222121222221211121211222122211122121111222122121211211211111122222121111111111", "positions_angstrom": [[8.967, 6.445, 8.217], [0.52, 0.284, 10.246], [2.245, 2.822, 11.699], [5.081, 6.594, 9.906], [9.405, 0.626, 8.104], [8.621, 6.278, 12.511], [9.114, 4.883, 10.29], [9.169, 3.607, 6.349], [5.308, 5.463, 5.39], [5.908, 2.551, 13.777], [7.908, 8.923, 12.605], [7.652, 7.483, 11.933], [3.724, 7.822, 11.754], [7.286, 8.563, 7.981], [1.901, 3.538, 7.63], [0.859, 0.241, 11.838], [8.46, 0.013, 10.539], [2.034, 4.349, 9.026], [9.669, 10.324, 9.463], [2.879, 9.43, 9.728], [4.008, 9.13, 7.47], [3.619, 4.704, 9.166], [6.119, 5.39, 7.822], [0.86, 5.498, 8.891], [4.666, 10.253, 11.435], [7.867, 1.186, 12.769], [3.455, 10.267, 8.466], [7.498, 3.845, 12.155], [3.356, 9.302, 11.26], [6.698, 5.622, 6.271], [3.082, 10.198, 5.308], [2.112, 9.764, 12.193], [2.336, 0.606, 7.642], [8.528, 10.361, 12.166], [7.866, 4.524, 5.923], [1.238, 1.721, 12.352], [9.377, 0.523, 6.477], [7.292, 7.122, 5.915], [1.704, 3.716, 6.028], [3.676, 7.601, 5.175], [1.979, 0.696, 6.047], [10.072, 10.23, 12.639], [6.139, 7.085, 12.322], [3.804, 6.419, 7.354], [4.608, 0.813, 8.988], [3.352, 4.997, 13.587], [3.482, 2.025, 11.057], [8.884, 2.026, 6.024], [8.414, 7.812, 8.892], [9.402, 3.874, 7.934], [4.685, 5.792, 8.546], [0.396, 0.261, 5.899], [1.635, 3.631, 10.439], [2.308, 6.231, 13.655], [2.661, 4.949, 5.465], [9.754, 5.168, 8.839], [0.123, 4.007, 5.666], [10.067, 4.165, 12.679], [6.819, 2.393, 12.457], [4.339, 5.323, 12.287], [7.78, 7.526, 10.341], [7.172, 8.71, 6.347], [8.847, 4.7, 11.859], [6.065, 1.972, 11.063], [8.358, 9.813, 5.978], [4.127, 9.036, 5.854], [3.829, 6.07, 5.772], [2.122, 2.226, 5.471], [4.81, 6.64, 11.499], [4.759, 1.172, 10.598], [5.762, 9.239, 5.681], [9.727, 8.75, 9.085], [2.183, 6.125, 16.968], [5.57, 1.69, 15.575], [0.795, 4.032, 15.279], [3.837, 9.422, 21.291], [0.336, 5.54, 22.771], [2.084, 1.585, 22.394], [3.806, 10.357, 17.717], [7.332, 4.178, 21.301], [5.602, 7.508, 18.642], [2.085, 6.837, 22.399], [9.075, 5.588, 20.819], [7.337, 7.985, 22.825], [9.073, 0.337, 20.808], [0.335, 7.983, 22.821], [3.841, 0.81, 15.591], [0.335, 4.174, 21.296], [2.645, 3.6, 13.066], [0.22, 1.415, 18.996], [9.834, 6.139, 15.896], [5.588, 8.307, 21.01], [5.46, 8.92, 17.164], [2.084, 5.587, 20.815], [3.806, 6.536, 18.846], [0.017, 10.499, 17.512], [7.332, 2.732, 22.823], [7.334, 9.424, 21.291], [9.081, 3.061, 21.007], [9.082, 7.702, 18.824], [9.084, 8.307, 21.007], [0.334, 9.422, 21.292], [7.329, 0.29, 22.765], [2.207, 3.45, 17.246], [7.293, 10.019, 17.237], [0.4, 9.059, 19.117], [9.08, 1.587, 22.393], [5.583, 3.061, 21.009], [2.013, 2.346, 18.919], [5.586, 5.589, 20.817], [4.032, 4.823, 15.028], [3.805, 1.387, 19.107], [0.419, 4.921, 17.13], [9.191, 3.78, 17.188], [3.836, 0.288, 22.764], [2.086, 3.058, 21.004], [0.335, 2.731, 22.816], [9.135, 2.685, 18.786], [5.582, 0.338, 20.805], [3.835, 7.982, 22.821], [5.775, 0.932, 17.653], [2.085, 8.308, 21.007], [7.273, 3.398, 19.225], [5.586, 6.836, 22.404], [9.06, 8.922, 17.188], [3.826, 4.999, 17.292], [5.583, 1.583, 22.394], [2.48, 8.818, 17.043], [7.464, 6.624, 18.387], [0.327, 0.29, 22.764], [5.459, 2.565, 18.846], [0.212, 6.577, 18.51], [2.075, 7.592, 18.573], [6.795, 0.177, 15.41], [3.833, 9.043, 19.224], [0.393, 3.898, 19.161], [7.332, 5.541, 22.781], [9.084, 6.838, 22.403], [3.832, 2.73, 22.823], [3.835, 4.174, 21.298], [2.082, 0.335, 20.811], [3.935, 3.922, 19.135], [3.835, 5.54, 22.773], [7.269, 9.069, 19.166], [5.294, 6.333, 16.896], [1.738, 2.068, 15.441], [2.013, 0.823, 17.491], [7.414, 5.213, 15.91], [0.264, 5.647, 14.046], [0.185, 0.706, 15.706], [3.95, 8.017, 15.003], [5.361, 3.344, 16.929], [8.609, 0.972, 17.763]]}, "structure_after_r2SCAN": {"cell_angstrom": [10.5, 10.5, 28.0], "elements": "O O Si O O O O Si O O O Si O O O Si O Si Si O O O O O O O Si O Si Si O O O Si O O Si O Si O Si O O O O Si O O Si O Si O O O O Si O O Si O O Si Si O O Si Si O Si Si O O O Hf O Hf O Hf Hf Hf Hf Hf O O O O O Hf O O O O O O O Hf O Hf O Hf O Hf O O Hf O Hf O Hf O O O Hf O O O O Hf O O O O O Hf O Hf Hf O O O Hf O Hf O O O O Hf O Hf O O O O O Dy O Ra Dy O Ra O O", "tags": "011101100111100111110100110110010101000001100110000011000111101100001101111222121222221211121211222122211122121111222122121211211211111122222121111111111", "positions_angstrom": [[8.967, 6.445, 8.217], [0.504, 0.294, 10.241], [2.216, 2.829, 11.685], [5.055, 6.647, 9.866], [9.405, 0.626, 8.104], [8.577, 6.302, 12.475], [9.088, 4.912, 10.26], [9.169, 3.607, 6.349], [5.308, 5.463, 5.39], [5.812, 2.694, 13.621], [7.835, 8.955, 12.586], [7.605, 7.506, 11.916], [3.715, 7.87, 11.733], [7.286, 8.563, 7.981], [1.901, 3.538, 7.63], [0.82, 0.258, 11.841], [8.433, 0.011, 10.519], [2.032, 4.349, 9.026], [9.656, 10.325, 9.469], [2.864, 9.44, 9.718], [4.008, 9.13, 7.47], [3.619, 4.702, 9.155], [6.119, 5.39, 7.822], [0.86, 5.498, 8.891], [4.64, 10.292, 11.432], [7.821, 1.236, 12.71], [3.455, 10.267, 8.466], [7.502, 3.865, 12.052], [3.333, 9.341, 11.256], [6.698, 5.622, 6.271], [3.082, 10.198, 5.308], [2.078, 9.784, 12.182], [2.336, 0.606, 7.642], [8.473, 10.391, 12.153], [7.866, 4.524, 5.923], [1.2, 1.74, 12.335], [9.377, 0.523, 6.477], [7.292, 7.122, 5.915], [1.704, 3.716, 6.028], [3.676, 7.601, 5.175], [1.979, 0.696, 6.047], [10.022, 10.234, 12.614], [6.099, 7.087, 12.291], [3.804, 6.419, 7.354], [4.608, 0.813, 8.988], [3.259, 5.09, 13.466], [3.454, 2.034, 11.04], [8.884, 2.026, 6.024], [8.414, 7.812, 8.892], [9.402, 3.874, 7.934], [4.685, 5.792, 8.546], [0.396, 0.261, 5.899], [1.606, 3.608, 10.405], [2.212, 6.31, 13.411], [2.661, 4.949, 5.465], [9.754, 5.168, 8.839], [0.123, 4.007, 5.666], [10.097, 4.231, 12.606], [6.783, 2.449, 12.377], [4.261, 5.326, 12.151], [7.756, 7.547, 10.326], [7.172, 8.71, 6.347], [8.842, 4.726, 11.829], [6.058, 2.007, 10.972], [8.358, 9.813, 5.978], [4.127, 9.036, 5.854], [3.829, 6.07, 5.772], [2.122, 2.226, 5.471], [4.771, 6.672, 11.463], [4.743, 1.199, 10.585], [5.762, 9.239, 5.681], [9.727, 8.75, 9.084], [2.09, 6.393, 16.802], [5.459, 1.924, 15.456], [0.765, 4.294, 15.132], [3.721, 9.704, 21.112], [0.22, 5.823, 22.592], [1.968, 1.868, 22.216], [3.684, 10.611, 17.543], [7.216, 4.46, 21.122], [5.488, 7.764, 18.455], [1.969, 7.12, 22.22], [8.959, 5.87, 20.641], [7.221, 8.268, 22.647], [8.957, 0.62, 20.629], [0.219, 8.266, 22.643], [3.738, 1.048, 15.442], [0.219, 4.457, 21.118], [2.613, 3.626, 13.033], [0.108, 1.666, 18.814], [9.746, 6.371, 15.745], [5.472, 8.59, 20.832], [5.333, 9.179, 16.976], [1.968, 5.869, 20.637], [3.69, 6.803, 18.694], [-0.09, 10.751, 17.33], [7.216, 3.015, 22.645], [7.218, 9.706, 21.113], [8.965, 3.344, 20.829], [8.964, 7.973, 18.658], [8.968, 8.59, 20.829], [0.218, 9.705, 21.114], [7.213, 0.573, 22.587], [2.117, 3.704, 17.096], [7.19, 10.272, 17.065], [0.275, 9.326, 18.955], [8.964, 1.869, 22.215], [5.467, 3.343, 20.831], [1.895, 2.597, 18.763], [5.47, 5.872, 20.639], [3.944, 5.022, 14.901], [3.687, 1.639, 18.923], [0.319, 5.176, 16.977], [9.133, 3.989, 17.003], [3.72, 0.57, 22.586], [1.97, 3.34, 20.826], [0.219, 3.013, 22.638], [9.024, 2.933, 18.616], [5.466, 0.62, 20.627], [3.719, 8.265, 22.643], [5.679, 1.173, 17.51], [1.969, 8.59, 20.828], [7.164, 3.645, 19.046], [5.47, 7.119, 22.225], [8.954, 9.176, 17.002], [3.716, 5.243, 17.158], [5.467, 1.866, 22.216], [2.296, 9.099, 16.916], [7.357, 6.887, 18.22], [0.211, 0.572, 22.585], [5.35, 2.803, 18.704], [0.094, 6.84, 18.348], [1.948, 7.854, 18.433], [6.734, 0.471, 15.252], [3.715, 9.312, 19.052], [0.288, 4.154, 18.996], [7.216, 5.823, 22.603], [8.968, 7.12, 22.225], [3.716, 3.012, 22.645], [3.719, 4.457, 21.12], [1.966, 0.618, 20.633], [3.834, 4.179, 18.982], [3.719, 5.822, 22.594], [7.158, 9.328, 18.988], [5.174, 6.579, 16.748], [1.661, 2.304, 15.304], [1.896, 1.096, 17.316], [7.279, 5.41, 15.822], [0.173, 5.859, 13.913], [0.085, 0.951, 15.521], [3.698, 8.133, 14.939], [5.246, 3.582, 16.79], [8.496, 1.223, 17.594]]}, "notes_on_the_results": {"known_limit": "Where our DFT code holds a lanthanide's 4f shell in the core, it uses pslibrary's PAW files with an added f projector. That projector was set by agreement with VASP, so a repeat in VASP isn't wholly independent. "}, "run_times": ["melt and quench of 2 cells with the learned potential PET-MAD, 64 runs (153 atoms): 2,595 to 5,361 s each on 4 vCPUs (AMD EPYC, Intel Xeon).", "r²SCAN relaxation in our DFT code, 128 runs (153 atoms): 208 to 2,687 s each on 16 vCPUs (AMD EPYC, Intel Xeon).", "HSE06 single point in our DFT code, 4 runs (153 atoms): 413 to 945 s each on 16 vCPUs (AMD EPYC, Intel Xeon)."]}